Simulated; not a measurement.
{"formula": "AuIn2", "space_group": "Fm-3m", "property": "the elastic constants, and the bulk, shear and Young's moduli", "method": {"name": "small strains, starting from the crystal as relaxed in LDA", "program": "our DFT code", "run_in": "LDA", "as_run": ["Our DFT code strained the relaxed crystal, in LDA."], "in_general": "The cell is strained slightly along each independent direction, its atoms are relaxed, and the elastic constants are read from the stresses, in the ground state's own method and magnetic order. The moduli are Hill's means for a dense polycrystal at 0 K. They say how a perfect crystal gives at first, and nothing of when it yields or breaks. Our DFT code, VASP or ABINIT gives the forces and stresses, and our own scripts fit the constants to them. Outside our DFT code they also relax the atoms, and they correct VASP's stress for its cutoff."}, "notes": ["Our DFT code strained the relaxed crystal, in LDA."], "structure": {"cell": {"a": 6.466}, "sites": [["Au", "4a", 0, 0, 0], ["In", "8c", 0.25, 0.25, 0.25]], "relaxed_in": "LDA", "starting_structure": "a measured one from the Crystallography Open Database"}, "values": {"bulk_modulus_in_GPa": 77, "shear_modulus_in_GPa": 23, "Young's_modulus_in_GPa": 62}, "notes_on_the_results": {"notes": ["Elastic constants in GPa (atoms relaxed under strains of about 2%): C₁₁ = 102, C₁₂ = 64.3, C₄₄ = 25.4.", "A polycrystal, by Hill's mean: bulk modulus 77.0 GPa, shear modulus 22.6 GPa, Young's modulus 61.8 GPa, Poisson's ratio 0.37."]}, "run_times": {"this_calculation": ["Our DFT code, LDA relaxation in a fixed cell for the elastic constants, 2 runs (3 atoms, 16×16×16 k-mesh, 3 steps): 8 to 13 s each on 16 vCPUs (AMD EPYC)."]}}